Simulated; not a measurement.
{"formula": "Ba5Sb4", "space_group": "Cmce", "property": "surface energy and band edges", "of": {"face": "(1 0 0)", "termination": "Sb, with 2 Ba at 0.93 Å beneath it as cut"}, "method": {"name": "r²SCAN+rVV10 on a slab, with HSE06 for the band edges that are marked so", "program": "dft", "known_error": "In our tests on ten faces, ionisation energies were on average 0.4 eV off in HSE06 and 0.8 in r²SCAN, and up to 1.1 and 1.7 too low (MgO), and seven faces' affinities 0.3 and 0.4 eV off on average, and up to 0.9 and 1.2; the surface energy is untested."}, "notes": ["The cut breaks 9.7 Ba–Sb (3.50 Å) bonds per nm², besides 4.9 Ba–Ba (4.00 Å) contacts, for the two new faces together.", "The slab is bare and stoichiometric. A learned potential (PET-OMat) chose its cut and starting positions, from which r²SCAN+rVV10 relaxed it, with its middle held. A reconstruction may have been missed.", "The values leave out spin–orbit coupling."], "caution": "The crystal's structure or ground state is in some doubt; see the notes after the results.", "values": {"surface_energy_J_per_m2": 0.64, "ionisation_energy_eV": 4.31, "electron_affinity_eV": 3.86, "ionisation_energy_hse06_eV": 4.39, "electron_affinity_hse06_eV": 3.66, "gap_at_face_eV": 0.45, "tensile_surface_stress_averaged_over_directions_N_per_m": 0.2, "outer_atoms_move_out_from_slab_middle_A": {"Sb": -0.12}}, "structure": {"cell": {"a": 17.788, "b": 9.055, "c": 9.102}, "sites": [["Ba", "4a", 0, 0, 0], ["Ba", "16g", 0.1462, 0.1697, 0.3342], ["Sb", "8d", 0.1987, 0, 0], ["Sb", "8f", 0, 0.1129, 0.6127]], "relaxed_in": "r²SCAN+rVV10", "starting_structure": "a measured one from the Crystallography Open Database", "slab": {"atoms": 54, "thickness_A": 26.7, "surface_cell": {"a": 9.05, "b": 9.1, "gamma": 90.0}}}, "ground_state": {"method": "r²SCAN+rVV10", "program": "dft", "energy_above_hull_meV_per_atom": 0, "magnetic_order": "none"}, "notes_on_the_results": {"notes": ["The remaining notes are on the crystal's structure and ground state.", "In r²SCAN+rVV10, a gap as narrow as this crystal's is often half the real one, or less."]}, "run_times": {"this_property": ["The learned potential PET-OMat, first guess at the structure, which DFT may not use (18 atoms): 7 s on 4 vCPUs (AMD EPYC).", "The learned potential PET-OMat, screening and relaxations of candidate slabs, 3 runs (at most 128 atoms): from 50 s (1 face) to 10 min (13 faces) on 16 vCPUs (AMD EPYC), summing to 13 min.", "r²SCAN+rVV10 relaxation in a fixed cell, 8 runs (cell with vacuum): from 25 s (36 atoms, 9 k-points, 5 steps) to 4.5 min (108 atoms, 6 k-points, 4 steps) on 16 vCPUs (AMD EPYC), summing to 13 min.", "r²SCAN+rVV10 single point, 14 runs: from 12 s (36 atoms, 4 k-points, cell with vacuum) to 4.2 min (108 atoms, 12 k-points, cell with vacuum) on 16 vCPUs (AMD EPYC), summing to 14 min.", "r²SCAN+rVV10 single point with band energies, 3 runs (cell with vacuum): from 84 s (54 atoms, 16 k-points, bands at 12 k-points) to 7.7 min (108 atoms, 12 k-points, bands at 10 k-points) on 16 vCPUs (AMD EPYC), summing to 11 min.", "r²SCAN+rVV10 single point with band energies, 2 runs (18 atoms, bands at 1 k-point): 17 s (3×3×3 k-mesh) and 23 s (36 k-points) on 4 vCPUs (AMD EPYC).", "HSE06 single point with band energies (18 atoms, 3×3×3 k-mesh, bands at 6 k-points): 57 s on 32 vCPUs (AMD EPYC).", "HSE06 single point, 3 runs (4 k-points, cell with vacuum): from 67 s (36 atoms) to 11 min (72 atoms) on 16 vCPUs (AMD EPYC), summing to 14 min.", "Together these used 18 vCPU-hours.", "These runs were for 4 cuts of its faces together."]}}